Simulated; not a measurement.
{"formula": "Cs2RbInCl4", "space_group": "P2/m", "property": "refractive index and optical absorption", "method": {"name": "r²SCAN+rVV10 by independent particles, moved to HSE06's gap, without excitons, local fields, phonons or spin–orbit coupling", "program": "dft", "known_error": "In our tests on 54 crystals with direct gaps over 1.2 eV, it missed the refractive index measured below the gap by 3% on average, while Abbe numbers were about a quarter too high, and absorption near the edge was often only half the measured."}, "notes": ["The onsets rest on HSE06's gap, which is too narrow in such halides, and leave out excitons, which lower a real edge and so take back part of that error. In our tests on five, that gap lay from 1.5 eV under the measured edge of absorption to 0.3 above it.", "Coordinates of k are in the reciprocal axes of the conventional cell.", "The remaining notes are on the crystal's structure and ground state.", "The gap of a halide in r²SCAN+rVV10 is typically 25 to 35% too narrow, by our tests."], "structure": {"cell": {"a": 8.163, "b": 4.728, "c": 8.166, "beta": 109.49}, "sites": [["Cs", "1a", 0, 0, 0], ["Cs", "1e", 0.5, 0.5, 0], ["Rb", "1f", 0, 0.5, 0.5], ["In", "1g", 0.5, 0, 0.5], ["Cl", "2m", 0.2467, 0, 0.7299], ["Cl", "2n", 0.2596, 0.5, 0.2715]], "relaxed_in": "r²SCAN+rVV10", "starting_structure": "a calculated one from the Alexandria database"}, "values": {"refractive_index_at_long_wavelengths": 1.72, "electronic_permittivity": 2.95, "refractive_index_at_589_nm": 1.76, "birefringence_at_long_wavelengths": 0.004, "birefringence_at_589_nm": 0.004, "abbe_number": 24, "onset_of_direct_absorption_at_1_per_μm_eV": 4.34, "onset_above_band_gap_eV": 0.25, "onset_of_direct_absorption_at_10_per_μm_eV": 4.79, "direct_absorption_at_589_nm_per_μm": 0, "efficiency_of_an_ideal_solar_cell_0.5_μm_thick_by_direct_absorption_percent": 0.0}, "ground_state": {"method": "r²SCAN+rVV10", "program": "dft", "energy_above_hull_meV_per_atom": 79, "magnetic_order": "none"}, "notes_on_the_results": {"notes": ["Every transition is moved up by 0.63 eV, which makes the least direct gap 4.31 eV, as in HSE06. The band gap in HSE06 is 4.09 eV, and without phonons nothing is absorbed between the two.", "The transition across r²SCAN+rVV10's least direct gap, at the zone-boundary point k = (0, 0, 0.5), is allowed: its Kane energy 2|p|²/m is 1.36 eV, as a mean over polarisations.", "Some polarisation reaches 1 per μm at 4.31 eV, and at 4.71 eV all of them do, a spread of 0.40 eV. The first polarisation lies at 33° from c and the last along b, 90° apart.", "Up to 11 eV, the mean ε₂, smoothed by 0.1 eV, has peaks of 3.0 at 5.1 eV, 4.0 at 6.8 eV and 3.2 at 10.6 eV."]}, "run_times": {"this_property": ["HSE06 single point with band energies (8 atoms, 16 k-points, bands at 2 k-points): 14 s on 16 vCPUs (Intel Xeon).", "r²SCAN+rVV10 single point with independent-particle optics (8 atoms, 54 k-points, 85 bands, k·p interpolation between the k-points): 37 s on 4 vCPUs (Intel Xeon).", "r²SCAN+rVV10 single point with independent-particle optics (8 atoms, 54 k-points, 1 k-point for the optics, 24 empty bands): 25 s on 4 vCPUs (Intel Xeon).", "Together these used 7.9 vCPU-minutes."]}}